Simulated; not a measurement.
{"film": "amorphous In–Ga–Zn oxide (In:Ga:Zn = 1:3:6)", "defect": "one H in an oxygen vacancy", "method": "Plane-wave PAW DFT in VASP 6.6.1, with the potentials In_d, Ga_d_GW, Zn, O and H, at 450 eV, in a periodic amorphous cell of about 72 metal atoms, made self-consistent at the one k-point (¼, ¼, ¼). Each run begins with a rough one in PBEsol, which in a charged cell gives a BRMIX warning, as it starts from neutral atoms. Every run is a single point at a structure that r²SCAN relaxed in our DFT code, in a cell that a learned potential had quenched. A defect's structure is a minimum from a search about one site. It needn't be the lowest there, nor its charge the stable one. The cell has one defect for about 100 O, and a uniform background cancels any charge. Its O are matched to the perfect film's by the least movement, which also names any vacant site, and a distance from the defect is from the nearest of that site and its H. r²SCAN and LAK are meta-GGAs, and HSE06 is a screened hybrid. A shift is a core electron's binding energy, as XPS sees it, less its element's mean in the perfect cell. An initial-state shift has no hole, and is that of the depth of r²SCAN's 1s level, for the metals too. A shift with the hole comes from the cost in total energy of taking an electron from one atom's O 1s, In 3d, Ga 2p or Zn 2p shell and out of the cell, while the valence electrons relax, without spin, and the atoms and the other core electrons are held. That cost less the 1s level's depth is set against its mean over eight O, or two atoms of that metal, drawn at random from the perfect cell, and the difference is added to the initial-state shift. A defect's cell is aligned with the perfect one on the levels of the half of the atoms that lie furthest from the defect. The atoms described are any hydroxyl's O, the nearest metal to any H on metal and, where electrons are trapped, the nearby metal or pair of metals whose spheres gain most s electrons in r²SCAN. Beside an H, those must also match the metals that hold the electrons in our DFT code. If that leaves no O or no metal, the most changed one is added, which is that within 4 Å whose 1s level the defect moves most, up or down. In, Ga and Zn count as bonded to O within 2.65, 2.35 and 2.5 Å, and to H within 2.45, 2.2 and 2.25, and H to O within 1.3.", "film's_making": "The film is modelled by 8 cubic, periodic and stoichiometric cells of 154 atoms, with no surface and no hydrogen of their own. A learned potential cooled each from a melt, at 10 K/ps from 1,900 to 700 K, at no pressure. r²SCAN relaxed the cells to zero pressure, though a cube keeps a shear stress of about 1 GPa, and aged them: it put a vacancy (neutral, and +2) or a proton at each O, or a hydride beside each metal atom, relaxed, undid that and relaxed again, and kept any form that was over 0.04 eV lower with no O–O or metal–metal bond. A wider search can still find lower ones. A sputtered or ALD film isn't made so, and its structure may differ.", "known_errors": "An initial-state shift can have the wrong sign beside a defect: in our first 450 or so defects, r²SCAN's hole added 0.4 to 1.0 eV at a hydroxyl, and took 0.3 to 1.0 eV from a metal with trapped electrons, 0.2 ± 0.1 from a hydride's metal and 0.1 ± 0.2 from an O beside a vacancy. Beside a charged defect that was alone, with no free carriers, the shifts would be roughly 0.2 eV higher for each positive charge and lower for each negative one, which can be 100% of them, and that isn't added. The few drawn atoms leave the zero of the shifts with a hole unsure by about 0.04 eV, or 8% of a shift of 0.5 eV. In five defects' cells, a cutoff of 600 eV or four k-points moved r²SCAN's shifts by at most 0.01 eV, or 2% of their mean size. Between gases, such shifts were within about 5% of those of PySCF with all electrons, though each metal had only two or three gases. No larger cell was tried, and no second code has repeated a film.", "lab_check": "Against hydroxyls' measured O 1s shifts in eight crystalline hydroxides and oxyhydroxides, r²SCAN's were 14% (0.16 eV) off on average, mostly too small, which passes our bar of 25%. LAK's and HSE06's were 12% off. In amorphous InGaZnO₄, ZnGa₂O₄ and ZnAl₂O₄, seven separations of O 1s from a metal's line, less the same in that metal's own oxide, were 92% (0.23 eV) off in r²SCAN, which misses that bar, though the sources themselves scatter by 0.1 to 0.3 eV. The shifts of metal–metal bonds in GaSe and InSe had the right sign and were 33% too small, but are too few for a test. No shift at a vacancy or a hydride was checked.", "series": "XPS shifts: single H atoms in oxygen vacancies in amorphous In–Ga–Zn oxide (In:Ga:Zn = 1:3:6)", "cell": {"name": "cell 8, site 78", "atoms_with_no_defect": "In7 Ga21 Zn42 O84", "side_Å": 12.48, "film's_density_g/cm³": 5.44}, "charge": "+1", "hydrogen_is": "H on metal", "metals_about_the_vacant_site_in_the_perfect_film": "GaZn3", "atoms_within_4_Å_of_the_defect_or_described_below,_by_their_numbers_in_this_cell,_xyz_in_Å": "the vacant site: 0.02 -0.15 0.25; H 153: 0.00 0.00 0.00; Ga 13: 1.22 -0.02 -1.08; Zn 68: -1.92 -0.24 0.84; Zn 35: 0.18 -2.45 0.47; O 71: 1.39 -1.88 -1.18; O 87: 0.82 2.62 0.40; O 70: -1.77 1.45 1.64; Zn 58: 0.09 2.00 2.05; O 83: -1.58 -1.94 1.75; O 91: -1.65 1.80 -1.45; O 128: 1.47 -2.05 1.84; O 90: 0.58 0.54 -2.76; O 82: 2.98 0.51 -0.83; Ga 11: -1.26 0.64 -2.93; Ga 20: -0.52 3.18 -0.74; O 74: 1.43 0.89 3.08; Ga 22: 1.32 -0.94 3.31; O 76: -2.07 -0.97 -2.55; O 139: -3.51 -1.01 0.09; O 148: -1.05 -3.58 -0.32", "atoms": [{"line": "O 1s of atom 83", "is": "the most changed O within 4 Å", "neighbours_(and_how_many_O_each_metal_has)": "Ga at 1.84 Å (4 O), Zn at 1.96 Å (3 O), Zn at 2.09 Å (5 O), Zn at 2.23 Å (4 O)", "from_the_defect_Å": 2.83, "in_the_perfect_film": "Ga at 1.82 Å (4 O), Zn at 2.00 Å (5 O), Zn at 2.01 Å (4 O), Zn at 2.41 Å (5 O)", "moved_from_there_Å": 0.24, "initial-state_shift_in_r²SCAN_eV": 0.04, "of_which_the_change_from_the_perfect_film_eV": 0.48, "shift_with_the_hole_eV": {"r²SCAN": 0.01, "LAK": 0.0, "HSE06": 0.01}}, {"line": "Ga 2p of atom 13", "is": "the nearest metal to an H on metal", "neighbours": "O at 1.85, 1.87 and 1.88 Å; H at 1.64 Å; nearest metal Zn at 3.07 Å", "from_the_defect_Å": 1.64, "in_the_perfect_film": "O at 1.85, 1.85, 1.87 and 1.87 Å; nearest metal Zn at 2.91 Å", "moved_from_there_Å": 0.08, "initial-state_shift_in_r²SCAN_eV": 0.43, "of_which_the_change_from_the_perfect_film_eV": 0.34, "shift_with_the_hole_eV": {"r²SCAN": 0.23, "LAK": 0.23, "HSE06": 0.25}}], "other_atoms_within_4_Å": {"columns": "the atom (and its neighbours), its distance from the defect in Å, its initial-state shift in r²SCAN, and the change in that from the perfect film, in eV", "rows": ["Zn 68 (3 O and 1 H, was 4 O) 2.03 0.66 0.68", "Zn 35 (4 O, was 5 O) 2.31 0.26 0.65", "O 71 (Ga2Zn2) 2.62 0.14 0.18", "O 87 (GaZn2) 2.77 0.09 0.07", "O 70 (InZn3) 2.78 0.35 0.04", "Zn 58 (4 O) 2.81 0.22 0.19", "O 91 (Ga3) 2.84 0.43 -0.09", "O 128 (Ga2Zn) 2.87 0.51 0.27", "O 90 (Ga2Zn) 2.87 0.42 -0.03", "O 82 (GaZn2) 3.14 0.30 0.10", "Ga 11 (4 O) 3.25 -0.09 -0.10", "Ga 20 (4 O) 3.30 0.07 -0.04", "O 74 (GaZn3) 3.33 0.60 -0.08", "Ga 22 (4 O) 3.42 0.08 0.15", "O 76 (Ga2Zn) 3.42 0.01 0.02", "O 139 (GaZn3) 3.64 0.25 0.18", "O 148 (Zn3) 3.64 -0.67 0.17"]}, "initial-state_shifts_in_r²SCAN_of_the_cell's_83_O": {"mean_change_from_the_perfect_film_of_the_12_within_4_Å_eV": 0.11, "greatest_eV": {"here": 1.15, "at_the_same_sites_in_the_perfect_film": 1.15}, "number_over_+0.8_eV": {"here": 1, "at_the_same_sites_in_the_perfect_film": 1}}, "rough_addition_to_the_shifts_beside_the_defect_if_it_were_alone,_with_no_background_or_free_carriers,_as_a_point_charge_in_the_film's_calculated_static_permittivity_eV": 0.23, "mean_seconds_for_one_hole_on_16_vCPUs,_with_the_last_two_starting_from_r²SCAN's_orbitals": {"the start in PBEsol": 210, "r²SCAN": 276, "LAK": 338, "HSE06": 2048}, "run_times": ["r²SCAN ground state, with core levels and field gradients, in VASP, 2 runs (154 atoms): 333 to 494 s each on 16 vCPUs (AMD EPYC).", "single points with a core hole in r²SCAN, then LAK, then HSE06, in VASP, 2 runs (154 atoms): 2,560 to 3,186 s each on 16 vCPUs (Intel Xeon).", "LAK ground state, with core levels and field gradients, in VASP (154 atoms): 502 s on 16 vCPUs (AMD EPYC).", "HSE06 ground state, with core levels and field gradients, in VASP (154 atoms): 3,329 s on 16 vCPUs (Intel Xeon)."]}